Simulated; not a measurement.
{"formula": "NaSmCl4", "space_group": "P-1", "property": "band gap", "method": {"name": "HSE06, without phonons or spin–orbit coupling", "program": "our DFT code"}, "notes": ["HSE06's band edges were sought on its k-mesh, at points where the ground state's bands lie at or near their edges, and where its own levels pointed to a narrower gap. So a place that symmetry doesn't fix is usually taken from those bands, and is only rough.", "Real 4f levels can lie within the gap, and absorb light below it.", "Coordinates of k are in the reciprocal axes of the conventional cell.", "The remaining notes are on the crystal's structure and ground state.", "Sm is calculated as trivalent, with its 4f electrons held in the core, so their moment and levels are left out. Its PAW file is pslibrary's, regenerated with an added f projector that was set by agreement with VASP.", "Sm's empty 4f level may really lie below the conduction band, and narrow the gap."], "caution": "The crystal's structure or ground state is in some doubt; see the notes after the results.", "values": {"band_gap_eV": 5.7, "gap_type": "indirect", "valence_top_at": "Γ", "conduction_bottom_at": "zone-boundary point k = (0.5, 0, 0)", "least_direct_gap_eV": 5.75, "least_direct_gap_at": "near k = (0.5, 0, 0.13)"}, "structure": {"cell": {"a": 6.55, "b": 6.718, "c": 6.965, "alpha": 89.89, "beta": 88.66, "gamma": 80.46}, "sites": [["Na", "2i", 0.2237, 0.1902, 0.0432], ["Sm", "2i", 0.2115, 0.7027, 0.4427], ["Cl", "2i", 0.06, 0.4963, 0.7521], ["Cl", "2i", 0.0841, 0.9949, 0.7202], ["Cl", "2i", 0.4001, 0.7847, 0.1213], ["Cl", "2i", 0.4189, 0.3022, 0.3838]], "relaxed_in": "r²SCAN+rVV10", "starting_structure": "a guess, made by putting other elements into another crystal's structure, and relaxing or resizing it with learned potentials"}, "ground_state": {"method": "r²SCAN+rVV10", "program": "our DFT code", "energy_above_hull_meV_per_atom": 24, "band_gap_eV": 4.82, "magnetic_order_without_4f_moments": "none"}, "notes_on_the_results": {"notes": ["The remaining notes are on the crystal's structure and ground state.", "Learned potentials relaxed some other structures of this formula and put them higher, and DFT didn't calculate them, so one may still be lower."], "on_the_method": {"known_error": "In our tests on ten ionic halides to which it gave 4 to 6 eV, HSE06 was 1.1 to 2.6 eV narrower than the measured band gap."}}, "run_times": {"this_property": ["Our DFT code, HSE06 single point with band energies (12 atoms, 3×3×3 k-mesh, bands at 9 k-points): 72 s on 16 vCPUs (AMD EPYC)."]}}